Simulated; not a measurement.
{"formula": "Ba(AsF6)F", "space_group": "P-1", "property": "lattice thermal conductivity", "of": {"temperature_K": 300}, "method": {"name": "the phonons' Boltzmann equation with three-phonon, four-phonon and isotope scattering, and wave-like tunnelling between branches, on forces from r²SCAN", "program": "The DFT code, phono3py 4.13 and FourPhonon 1.3, with our own scripts for the force constants", "known_error": "In our test of r²SCAN near 300 K on 7 crystals with such strongly damped phonons, it was typically a factor of 1.4 from the measured value, and mostly too low."}, "notes": ["The crystal is taken as perfectly ordered, and any mixing of its elements on one kind of site, as in a solid solution, would usually lower the conductivity, and greatly if their masses differ widely.", "The conductivity is a mean over directions, for the perfect lattice as it is at 0 K, whether or not that survives to this temperature.", "The force constants were fitted to the forces in 142 randomly displaced supercells, with Born charges found by perturbation theory with r²SCAN.", "The strongest bonds set the cubic forces' share, which says little of a loosely held atom.", "The carriers' medians are weighted by the heat that each mode carries, and that of the free path needn't be the product of the other two. These medians follow whichever modes still carry the heat, so more scattering can raise them.", "The carriers' speed along a direction is only its part that way, and the figures that name no direction are of the mean.", "Branches are counted from the lowest at each wavevector.", "The phonons' mesh has 441 wavevectors, and a listed mode's share of the heat is that of all its equivalent wavevectors together. The modes nearest Γ also stand for the longer waves that the mesh misses, so their shares, and those of the lowest frequencies, depend on the mesh. The four-phonon rates are sampled at random, so the lifetime and share of a mode that is scattered mostly that way can be far off.", "Tunnelling between branches is in the conductivity, and is left out of the shares of the heat and of the medians.", "Wavevectors q are in the reciprocal axes of the conventional cell.", "The remaining notes are on the crystal's structure and ground state.", "The gap of a halide in r²SCAN is typically 25 to 35% too narrow, by our tests."], "caution": "Some of these results are doubtful; see the notes after them.", "structure": {"cell": {"a": 4.75, "b": 7.469, "c": 7.633, "alpha": 106.83, "beta": 102.17, "gamma": 90.23}, "sites": [["Ba", "2i", 0.1691, 0.3368, 0.2783], ["As", "2i", 0.3543, 0.1872, 0.7902], ["F", "2i", 0.0882, 0.0642, 0.846], ["F", "2i", 0.1305, 0.1816, 0.5783], ["F", "2i", 0.212, 0.3956, 0.9007], ["F", "2i", 0.2851, 0.5809, 0.5994], ["F", "2i", 0.3776, 0.6884, 0.2565], ["F", "2i", 0.4258, 0.7995, 0.9905], ["F", "2i", 0.4899, 0.977, 0.6895]], "relaxed_in": "r²SCAN", "starting_structure": "a guess, made by putting other elements into another crystal's structure, and relaxing or resizing it with learned potentials"}, "values": {"conductivity_W_per_m_K": 0.81, "conductivity_by_axis_W_per_m_K": {"a": 1.2, "b": 0.58, "c": 0.7}, "principal_conductivities_W_per_m_K": [0.55, 0.66, 1.2], "isotopically_pure_conductivity_W_per_m_K": 0.81, "conductivity_in_100_nm_grains_W_per_m_K": 0.78, "conductivity_by_axis_within_one_100_nm_grain_W_per_m_K": {"a": 1.2, "b": 0.55, "c": 0.67}, "frequency_below_which_heat_is_carried_in_100_nm_grains_cm-1": {"50%": 54, "90%": 379}, "percent_of_heat_by_the_lowest_three_branches_in_100_nm_grains": 49, "lattice_thermal_diffusivity_mm2_per_s": 0.34, "isochoric_heat_capacity_MJ_per_m3_K": 2.37, "heat_carriers": {"median_free_path_nm": 2.7, "median_speed_km_per_s": 1.7, "median_lifetime_ps": 2.4, "percent_of_heat_capacity_that_carries_half_the_heat": 2.8}, "heat_carriers_along_the_best_direction": {"median_speed_km_per_s": 1.3, "median_lifetime_ps": 1.6, "percent_of_heat_capacity_that_carries_half_the_heat": 2.8}, "heat_carriers_along_the_worst_direction": {"median_speed_km_per_s": 0.99, "median_lifetime_ps": 3.0, "percent_of_heat_capacity_that_carries_half_the_heat": 0.75}, "frequency_below_which_heat_is_carried_cm-1": {"50%": 48, "90%": 377}, "percent_of_heat_by_frequency_cm-1": {"0 to 50": 51, "50 to 100": 13, "100 to 150": 6, "150 to 200": 2, "200 to 250": 3, "250 to 300": 7, "300 to 350": 4, "350 to 400": 10, "over 400": 4}, "percent_of_heat_by_branch": {"1": 16, "2": 20, "3": 17, "4": 3, "5": 2, "6": 2, "7 to 54": 41}, "modes_that_carry_the_most_heat": [{"branch": 3, "at": "q = (1/9, 0, 0)", "equivalent_wavevectors": 2, "frequency_cm-1": 30, "speed_km_per_s": 3.6, "lifetime_ps": 6.5, "percent_of_heat": 2.3}, {"branch": 3, "at": "q = (0, 1/7, −1/7)", "equivalent_wavevectors": 2, "frequency_cm-1": 29, "speed_km_per_s": 3.6, "lifetime_ps": 5.6, "percent_of_heat": 1.6}, {"branch": 3, "at": "q = (1/9, 0, −1/7)", "equivalent_wavevectors": 2, "frequency_cm-1": 33, "speed_km_per_s": 3.4, "lifetime_ps": 5.1, "percent_of_heat": 1.5}, {"branch": 3, "at": "q = (0, 1/7, 0)", "equivalent_wavevectors": 2, "frequency_cm-1": 22, "speed_km_per_s": 3.3, "lifetime_ps": 6.2, "percent_of_heat": 1.4}, {"branch": 3, "at": "q = (0, 0, 1/7)", "equivalent_wavevectors": 2, "frequency_cm-1": 21, "speed_km_per_s": 3.2, "lifetime_ps": 6.2, "percent_of_heat": 1.4}, {"branch": 2, "at": "q = (0, 0, 1/7)", "equivalent_wavevectors": 2, "frequency_cm-1": 13, "speed_km_per_s": 1.9, "lifetime_ps": 12, "percent_of_heat": 0.9}, {"branch": 1, "at": "q = (0, 1/7, 0)", "equivalent_wavevectors": 2, "frequency_cm-1": 11, "speed_km_per_s": 1.9, "lifetime_ps": 12, "percent_of_heat": 0.9}, {"branch": 2, "at": "q = (0, 1/7, 0)", "equivalent_wavevectors": 2, "frequency_cm-1": 13, "speed_km_per_s": 1.9, "lifetime_ps": 11, "percent_of_heat": 0.8}], "heat_capacity_weighted_anharmonic_linewidth_percent_of_frequency": 6.2, "that_linewidth_without_four_phonon_scattering_percent": 1.9, "cubic_forces_at_classical_thermal_displacements_percent_of_harmonic": 15, "four_phonon_percent_of_heat_carrying_phonons_scattering": 29, "tunnelling_percent_of_conductivity": 30}, "ground_state": {"method": "r²SCAN", "program": "dft", "energy_above_hull_meV_per_atom": 0, "magnetic_order": "none"}, "notes_on_the_results": {"notes": ["The direction of the lowest principal value lies 17° from the normal to a and c.", "The conductivity would be 58% higher without four-phonon scattering, and 1% lower in the relaxation-time approximation.", "Our own correction for the longest sound waves, which phono3py's mesh samples poorly, gives 7% of the conductivity.", "The grains' walls are taken to scatter every phonon. The conductivity in grains includes 0.24 W/(m K) of tunnelling, which was calculated again with the walls' scattering added to the modes' widths. The values by axis within one grain include tunnelling.", "Tunnelling isn't calculated again for the mean values without four-phonon scattering and with one isotope of each element, but is held at 0.24 W/(m K).", "By the fitted force constants, the lowest optical mode at Γ is 51 cm⁻¹, moving the atoms mostly along a, with 46% of its kinetic energy on Ba, 39% on F and 15% on As; and the lowest mode of the waves that double the cell, at q = (0, 1/2, 0), is 32 cm⁻¹, with 56% of its kinetic energy on Ba, 29% on F and 14% on As. Under 40 cm⁻¹ the fit can be off by tens of cm⁻¹, and can hide a weak instability. A mode can be low because its atoms are heavy, so these shares needn't show which atom is held most loosely.", "At 300 K its phonons are strongly damped. Heat then also shifts their frequencies, which is left out, and can change the value by a third or more.", "A separate calculation of its harmonic spectrum, by frozen waves, found no imaginary mode at its own wavevectors."]}, "run_times": {"this_property": ["Drawing of randomly displaced supercells: 3 s on 4 vCPUs (AMD EPYC).", "r²SCAN single point, 108 runs: from 4 s (72 atoms, 4 k-points) to 21 s (90 atoms, 2×2×2 k-mesh) on 16 vCPUs, summing to 18 min.", "r²SCAN single point, 38 runs: from 9 s (54 atoms, 4 k-points) to 23 s (90 atoms, 2 k-points) on 4 vCPUs (AMD EPYC), summing to 10 min.", "r²SCAN DFPT permittivity and Born charges with their ground state (18 atoms, 45 k-points, further k-points of its own for the field's response): 26 s on 16 vCPUs (AMD EPYC).", "phono3py and FourPhonon, phonon Boltzmann transport with three-phonon scattering and randomly sampled four-phonon processes, after a fit of force constants to given forces (18 atoms, 441 three-phonon q-points): 15 min on 16 vCPUs (AMD EPYC).", "Together these used 9.4 vCPU-hours."]}}